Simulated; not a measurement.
{"material": "monolayer WSSe (Se side down) on 1T-TaS₂", "family": "contacts to monolayer semiconductors", "design": {"channel": "Se-down-WSSe", "contact": "1T-TaS2", "face": null}, "system": "monolayer WSSe (Se side down) on 1T-TaS₂", "channel": "WSSe (Se side down)", "contact": "1T-TaS₂", "contact_structure": "1T", "contact_face": "(0001)", "method": "One unstrained sheet on a slab of the contact, relaxed in r²SCAN+rVV10 by our DFT code, with 0.1 eV of Gaussian smearing, from a structure that the learned potential PET-MAD had chosen and relaxed. The Fermi level and the electrostatic potential are from r²SCAN+rVV10 single points in our DFT code. The work of separation is from r²SCAN+rVV10 single points on the whole and its two parts, in our DFT code. The free sheet's HSE06 band edges, from our DFT code, with corrections for spin–orbit coupling and the k-mesh from r²SCAN+rVV10 in VASP 6.6.1 (our patched build), are placed by the electrostatic potential at the sheet's innermost atoms. The values are the cells' weighted mean. The contact's top face has distorted and its underside hasn't, so the change in the vacuum level is counted from that top face, with the sheet removed and the contact's atoms left in place. That face's work function is from a single point on each bare slab, in r²SCAN+rVV10 in our DFT code, and wasn't checked against experiment.", "check_against_measurements": {"summary": "Against published spectra of 18 monolayers on clean conductors (such as those of Bruix et al.), hole barriers were 0.20 eV off (root mean square, and 0.64 at worst), and the change from one channel to another 0.13 eV off, while three monolayer transistors' electron barriers (Xing et al. and Liu et al.) were 0.16 to 0.63 eV under the calculated ones. The change from one contact to another is much less sure: in those spectra it was 0.23 eV off, no better than predicting no change (0.20), and in devices, mostly of thicker flakes that were calculated as one sheet, it was 0.34 eV off against 0.42, a gain that rests on one laboratory's series, with only 5 of 14 large calculated changes measured at half their size or more. One more measured contact gave no result, as its relaxation didn't settle. A later comparison, with one spectrum each of MoSSe, WSSe, PtTe₂, phosphorene, arsenene and PbI₂ (such as that of Sakano et al.), was worse: their hole barriers were 0.38 eV off (0.73 for phosphorene), and a change of channel 0.41 eV, against 0.73 for predicting none. Beyond those, only the dichalcogenides of Mo and W, PtSe₂, InSe and GaSe were compared. The other properties, the metallic compounds and most of the other contacts weren't.", "properties": {"electron barrier": {"bar": "missed, with an error of 0.23 eV in a change of contact in spectra, against 0.20 for predicting no change, though it met the bar in devices and, over all the spectra, for a change of channel", "least_change_taken_as_resolved": "0.45 eV"}, "hole barrier": {"bar": "missed, with an error of 0.23 eV in a change of contact in spectra, against 0.20 for predicting no change, though it met the bar in devices and, over all the spectra, for a change of channel", "least_change_taken_as_resolved": "0.45 eV"}}, "failed": {"a barrier's change between two contacts, against spectra": "an error in a change of 0.23 eV, against a bar of 0.40 and 0.20 for predicting no change, though it beat that against devices"}}, "limits": "This is an ideal, clean and static contact to an undoped sheet, unlike a metal that is evaporated straight onto one. The free sheet's edges are moved rigidly, which leaves out the contact's screening of the gap and the mixing of their states. Barriers read from transistors can be far lower. Only pure Fe, Co and Ni have spin, and no charge density wave is looked for, though a contact's free top layer can relax into one. The sheet can shift one thin slab's work function by up to about 0.3 eV.", "notes": ["its edges are moved with the potential at its middle, so once carriers enter a band that lies on one side, the barriers can be off by about 0.3 eV"], "definitions": "The electron barrier is the sheet's conduction edge less the Fermi level, and the hole barrier the Fermi level less its valence edge. The spacing is between the two facing planes of atoms. The work of separation parts the two without letting either relax.", "free_sheet": {"structure": "Janus 2H", "lattice_A": [3.233, 3.233], "ionisation_energy_eV": 5.216, "electron_affinity_eV": 3.286}, "values": {"electron_barrier_eV": 1.772, "hole_barrier_eV": 0.158, "work_function_of_slab_underside_eV": 5.187, "work_function_of_bare_top_face_eV": 5.315, "vacuum_level_change_on_adding_sheet_eV": 0.463, "rigid_work_of_separation_J_per_m2": 0.317, "spacing_between_outer_planes_A": 3.334}, "cells": [{"contact_thickness": "2 layers", "contact_strains": [-0.0002, -0.0002], "area_A2": 117.67, "weight": 1, "values": {"electron_barrier_eV": 1.772, "hole_barrier_eV": 0.158, "work_function_of_slab_underside_eV": 5.187, "work_function_of_bare_top_face_eV": 5.315, "vacuum_level_change_on_adding_sheet_eV": 0.463, "rigid_work_of_separation_J_per_m2": 0.317, "spacing_between_outer_planes_A": 3.334}, "largest_force_eV_per_A": 0.015, "structure_from_learned_potential": {"cell_A": [[-3.233, 11.199, 0.0], [-8.082, -8.4, 0.0], [0.0, 0.0, 29.905]], "symbols": ["W", "S", "Se", "W", "S", "Se", "W", "S", "Se", "W", "S", "Se", "W", "S", "Se", "W", "S", "Se", "W", "S", "Se", "W", "S", "Se", "W", "S", "Se", "W", "S", "Se", "W", "S", "Se", "W", "S", "Se", "W", "S", "Se", "S", "S", "S", "S", "S", "S", "S", "S", "S", "S", "S", "S", "Ta", "Ta", "Ta", "Ta", "Ta", "Ta", "Ta", "Ta", "Ta", "Ta", "Ta", "Ta", "S", "S", "S", "S", "S", "S", "S", "S", "S", "S", "S", "S", "S", "S", "S", "S", "S", "S", "S", "S", "S", "S", "S", "S", "Ta", "Ta", "Ta", "Ta", "Ta", "Ta", "Ta", "Ta", "Ta", "Ta", "Ta", "Ta", "S", "S", "S", "S", "S", "S", "S", "S", "S", "S", "S", "S"], "positions_A": [[-13.661, -0.477, 21.374], [-13.66, 1.391, 22.902], [-13.656, 1.386, 19.674], [-15.277, 2.325, 21.37], [-15.28, 4.191, 22.901], [-15.277, 4.189, 19.672], [-16.898, 5.122, 21.369], [-16.898, 6.987, 22.903], [-16.902, 6.988, 19.676], [-12.046, 2.324, 21.368], [-12.048, 4.19, 22.901], [-12.046, 4.194, 19.672], [-13.664, 5.124, 21.368], [-13.664, 6.99, 22.901], [-13.665, 6.989, 19.672], [-15.282, 7.92, 21.371], [-15.276, 9.789, 22.9], [-15.28, 9.781, 19.674], [-10.434, 5.127, 21.372], [-10.433, 6.994, 22.903], [-10.428, 6.997, 19.676], [-12.048, 7.926, 21.368], [-12.047, 9.793, 22.897], [-12.043, 9.789, 19.668], [-13.662, 10.722, 21.364], [-13.662, 12.588, 22.897], [-13.664, 12.589, 19.668], [-7.201, 5.122, 21.375], [-7.197, 6.991, 22.905], [-7.195, 6.99, 19.684], [-8.814, 7.927, 21.374], [-8.815, 9.795, 22.9], [-8.804, 9.792, 19.674], [-10.431, 10.725, 21.364], [-10.434, 12.589, 22.897], [-10.43, 12.592, 19.668], [-12.05, 13.523, 21.365], [-12.051, 15.387, 22.902], [-12.051, 15.397, 19.676], [-0.019, -0.019, 16.234], [-1.566, 5.59, 16.245], [-2.408, 2.343, 16.379], [-3.295, -0.874, 16.227], [-4.026, -4.198, 16.109], [-4.052, 7.988, 16.235], [-4.744, 4.71, 16.237], [-5.646, 1.441, 16.23], [-6.485, -1.913, 16.232], [-7.267, -5.225, 16.235], [-8.007, 3.731, 16.232], [-8.877, 0.467, 16.341], [-1.958, 0.614, 14.726], [-3.317, 6.233, 14.745], [-4.137, 2.818, 14.724], [-5.337, -0.402, 14.742], [-6.091, -3.82, 14.715], [-5.904, 8.589, 14.716], [-6.546, 5.032, 14.72], [-7.605, 1.786, 14.719], [-8.38, -1.302, 14.718], [-9.215, -4.781, 14.729], [-9.894, 3.974, 14.748], [-10.66, 0.91, 14.719], [-4.569, 9.854, 13.222], [-2.924, 4.272, 13.216], [-3.824, 0.926, 13.222], [-4.624, -2.328, 13.291], [-8.579, 5.551, 13.295], [-5.341, 6.585, 13.29], [-6.139, 3.249, 13.22], [-7.032, 0.011, 13.116], [-7.839, -3.285, 13.211], [-8.561, -6.575, 13.228], [-9.402, 2.302, 13.118], [-10.2, -0.895, 13.113], [0.0, 0.0, 10.03], [-1.616, 5.6, 10.03], [-2.425, 2.333, 10.03], [-3.233, -0.933, 10.03], [-4.041, -4.2, 10.03], [-4.041, 7.933, 10.03], [-4.85, 4.666, 10.03], [-5.658, 1.4, 10.03], [-6.466, -1.867, 10.03], [-7.274, -5.133, 10.03], [-8.082, 3.733, 10.03], [-8.891, 0.467, 10.03], [-1.886, 0.467, 8.519], [-3.502, 6.066, 8.519], [-4.311, 2.8, 8.519], [-5.119, -0.467, 8.519], [-5.927, -3.733, 8.519], [-5.927, 8.4, 8.519], [-6.735, 5.133, 8.519], [-7.544, 1.867, 8.519], [-8.352, -1.4, 8.519], [-9.16, -4.666, 8.519], [-9.968, 4.2, 8.519], [-10.777, 0.933, 8.519], [-4.58, 9.8, 7.0], [-2.964, 4.2, 7.0], [-3.772, 0.933, 7.0], [-4.58, -2.333, 7.0], [-8.621, 5.6, 7.0], [-5.388, 6.533, 7.0], [-6.197, 3.266, 7.0], [-7.005, 0.0, 7.0], [-7.813, -3.266, 7.0], [-8.621, -6.533, 7.0], [-9.43, 2.333, 7.0], [-10.238, -0.933, 7.0]]}, "structure_after_dft": {"cell_A": [[-3.233, 11.199, 0.0], [-8.082, -8.4, 0.0], [0.0, 0.0, 29.905]], "symbols": ["W", "S", "Se", "W", "S", "Se", "W", "S", "Se", "W", "S", "Se", "W", "S", "Se", "W", "S", "Se", "W", "S", "Se", "W", "S", "Se", "W", "S", "Se", "W", "S", "Se", "W", "S", "Se", "W", "S", "Se", "W", "S", "Se", "S", "S", "S", "S", "S", "S", "S", "S", "S", "S", "S", "S", "Ta", "Ta", "Ta", "Ta", "Ta", "Ta", "Ta", "Ta", "Ta", "Ta", "Ta", "Ta", "S", "S", "S", "S", "S", "S", "S", "S", "S", "S", "S", "S", "S", "S", "S", "S", "S", "S", "S", "S", "S", "S", "S", "S", "Ta", "Ta", "Ta", "Ta", "Ta", "Ta", "Ta", "Ta", "Ta", "Ta", "Ta", "Ta", "S", "S", "S", "S", "S", "S", "S", "S", "S", "S", "S", "S"], "positions_A": [[-13.652, -0.488, 21.245], [-13.649, 1.382, 22.77], [-13.647, 1.374, 19.542], [-15.265, 2.315, 21.239], [-15.27, 4.181, 22.767], [-15.271, 4.178, 19.535], [-16.89, 5.109, 21.238], [-16.893, 6.974, 22.773], [-16.9, 6.975, 19.549], [-12.036, 2.316, 21.236], [-12.041, 4.182, 22.767], [-12.038, 4.185, 19.534], [-13.656, 5.114, 21.235], [-13.656, 6.977, 22.77], [-13.66, 6.98, 19.54], [-15.276, 7.907, 21.243], [-15.267, 9.777, 22.771], [-15.275, 9.768, 19.547], [-10.428, 5.12, 21.24], [-10.426, 6.986, 22.772], [-10.422, 6.993, 19.547], [-12.043, 7.917, 21.24], [-12.038, 9.784, 22.767], [-12.036, 9.78, 19.537], [-13.655, 10.712, 21.234], [-13.655, 12.579, 22.764], [-13.658, 12.579, 19.533], [-7.195, 5.113, 21.247], [-7.189, 6.981, 22.777], [-7.189, 6.98, 19.553], [-8.805, 7.918, 21.246], [-8.804, 9.788, 22.77], [-8.796, 9.783, 19.545], [-10.421, 10.716, 21.235], [-10.427, 12.58, 22.766], [-10.424, 12.582, 19.534], [-12.042, 13.514, 21.233], [-12.047, 15.378, 22.77], [-12.047, 15.389, 19.545], [-0.005, -0.041, 16.156], [-1.576, 5.614, 16.314], [-2.36, 2.381, 16.339], [-3.229, -0.902, 16.153], [-4.028, -4.198, 16.038], [-3.992, 7.936, 16.232], [-4.76, 4.701, 16.224], [-5.64, 1.445, 16.143], [-6.471, -1.866, 16.194], [-7.27, -5.183, 16.201], [-8.039, 3.712, 16.163], [-8.853, 0.421, 16.336], [-1.938, 0.68, 14.711], [-3.355, 6.106, 14.693], [-4.1, 2.882, 14.682], [-5.19, -0.415, 14.69], [-6.122, -3.736, 14.682], [-5.763, 8.469, 14.675], [-6.575, 5.021, 14.676], [-7.674, 1.72, 14.706], [-8.443, -1.418, 14.691], [-9.205, -4.576, 14.71], [-9.964, 4.09, 14.685], [-10.622, 0.824, 14.684], [-4.531, 9.869, 13.218], [-2.942, 4.251, 13.092], [-3.787, 0.944, 13.166], [-4.568, -2.336, 13.264], [-8.586, 5.59, 13.253], [-5.337, 6.544, 13.2], [-6.161, 3.203, 13.22], [-7.028, -0.026, 13.147], [-7.85, -3.249, 13.104], [-8.603, -6.492, 13.194], [-9.428, 2.327, 13.106], [-10.237, -0.938, 13.06], [0.0, 0.0, 10.228], [-1.616, 5.6, 10.228], [-2.425, 2.333, 10.228], [-3.233, -0.933, 10.228], [-4.041, -4.2, 10.228], [-4.041, 7.933, 10.228], [-4.85, 4.666, 10.228], [-5.658, 1.4, 10.228], [-6.466, -1.867, 10.228], [-7.274, -5.133, 10.228], [-8.082, 3.733, 10.228], [-8.891, 0.467, 10.228], [-1.886, 0.467, 8.712], [-3.502, 6.066, 8.712], [-4.311, 2.8, 8.712], [-5.119, -0.467, 8.712], [-5.927, -3.733, 8.712], [-5.927, 8.4, 8.712], [-6.735, 5.133, 8.712], [-7.544, 1.867, 8.712], [-8.352, -1.4, 8.712], [-9.16, -4.666, 8.712], [-9.968, 4.2, 8.712], [-10.777, 0.933, 8.712], [-4.58, 9.8, 7.19], [-2.964, 4.2, 7.19], [-3.772, 0.933, 7.19], [-4.58, -2.333, 7.19], [-8.621, 5.6, 7.19], [-5.388, 6.533, 7.19], [-6.197, 3.266, 7.19], [-7.005, 0.0, 7.19], [-7.813, -3.266, 7.19], [-8.621, -6.533, 7.19], [-9.43, 2.333, 7.19], [-10.238, -0.933, 7.19]]}}], "notes_on_the_results": {"notes": ["the contact's top layer has distorted, by up to 0.22 Å, as in a charge density wave that fits this cell or by the sheet's pull, while the slab's bottom was held flat, so the barriers include any change that this makes in the contact", "the sheet is polar, so its ionisation energy and affinity are those of the side that faces the contact; on the free sheet's far side the vacuum level differs from that side's by +0.71 eV, in r²SCAN+rVV10"]}, "run_times": ["starting structure from the learned potential PET-MAD (111 atoms): 67 s on 16 vCPUs (AMD EPYC).", "r²SCAN+rVV10 relaxation in our DFT code (111 atoms): 1,030 s on 60 vCPUs (AMD EPYC).", "r²SCAN+rVV10 single point in our DFT code (111 atoms): 139 s on 60 vCPUs (AMD EPYC).", "r²SCAN+rVV10 single points on the whole and its two parts in our DFT code (111 atoms): 157 s on 60 vCPUs (AMD EPYC).", "single point in r²SCAN+rVV10, in our DFT code (72 atoms): 186 s on 16 vCPUs (Intel Xeon)."]}